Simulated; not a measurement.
{"formula": "Pt3Bi2S2", "space_group": "I2_13", "property": "Seebeck coefficient against doping and temperature", "of": {"carriers": "electrons"}, "method": {"name": "Boltzmann equation at a constant relaxation time, on HSE06's bands with spin–orbit coupling, as our own script fitted them to its levels and r²SCAN's", "program": "The DFT code and BoltzTraP2 26.3.1", "known_error": "In our tests on five undoped semimetals at 300 K, it had the wrong sign in two, and missed the measured coefficients by 8 to 79 μV/K, while it gave another, Fe₂VAl, a false gap of about 1 eV. In later tests with the DFT code on ScAs and WSi₂, whose bands overlap by over 1 eV, it had the right signs, and missed their small coefficients by up to 7 μV/K. Our only test on a doped crystal whose bands overlap by over 0.1 eV in r²SCAN was Cu₃SbSe₄, which is really a semiconductor, and there it missed measured coefficients by up to 370 μV/K."}, "notes": ["Each mass is that of one parabolic band with as many electrons and the same conductivity or Seebeck coefficient. Those are of the electrons alone, and count the undoped crystal's own among them.", "While one sign of carrier conducts, the coefficient depends on how the relaxation time changes with energy, and not on its length. The second set of values has scattering in proportion to the density of states, which in doped crystals missed measurements by more, nearly always falling short, and sometimes had the wrong sign. Among undoped semimetals it had the measured sign in CoSi, NbP, NbAs, TaAs and ScAs, but on r²SCAN's bands not in Fe₂VAl.", "Doping only moves the Fermi level in the static crystal's bands, which is crude at 10²¹ per cm³. Phonon drag and polarons are left out, and whether the crystal can be so doped or so heated isn't calculated."], "caution": "Some of these results are doubtful; see the notes after them.", "values": {"seebeck_coefficient_microvolt_per_K": null}, "structure": {"cell": {"a": 8.495}, "sites": [["Pt", "12b", 0.2916, 0, 0.25], ["Bi", "8a", 0.0087, 0.0087, 0.0087], ["S", "8a", 0.273, 0.273, 0.273]], "relaxed_in": "r²SCAN", "starting_structure": "a measured one from the Crystallography Open Database"}, "ground_state": {"method": "r²SCAN", "program": "dft", "energy_above_hull_meV_per_atom": 51, "magnetic_order": "none"}, "notes_on_the_results": {"notes": ["The fit to HSE06's levels misses by more than our check allows. So the figures are only a guide, and aren't counted as this crystal's values.", "The bands are r²SCAN's, corrected by a fit to HSE06's own levels at 58 k-points. Near the edges the fit misses a point that is left out of it by about 66 meV, on average.", "The bands have an overlap of 1.94 eV, against an overlap of 1.76 eV in r²SCAN with spin–orbit coupling. A narrow gap or an overlap can change much with the method, and these results with it.", "Within 0.3 eV of their bottom, the conduction bands have minima at a point near k = (0.92, 0.08, 0.07) (one valley, in one spin–orbit branch). Here k is in the reciprocal axes of the conventional cell. Near the conduction band's bottom the fit misses one of HSE06's own levels by 26 meV, so a valley there may be only the fit's, and the electrons' masses and coefficients may be well off. Valleys with a barrier of under 15 meV between them count as one. Where the coupling parts the spins, a valley that is named for a point may lie beside it.", "BoltzTraP2 interpolated the bands from 585 k-points that symmetry leaves distinct, and misses further points in and around the overlap by about 3 meV.", "If the real crystal has a gap, even HSE06 may leave it too narrow or closed, since the structure was relaxed without one, which can move the bonds that set it.", "The undoped crystal's own electrons and holes change the coefficient by 10 μV/K or more up to 10²¹ per cm³ at 300 K, up to 10²¹ at 600 K and up to 10²¹ at 900 K, and the second set's often at heavier doping and lower temperature too. Those values hang on the overlap, and on giving electrons and holes the same relaxation time.", "The undoped values hang on the overlap, and the coefficient above all on the assumption that electrons and holes have the same relaxation time. At 300, 600 and 900 K the two sets disagree even in its sign, so the bands alone don't settle it.", "The highest power factor is sought among the dopings of 10¹⁷ to 10²¹ per cm³ that give the coefficient the carriers' own sign, and leave the Fermi level within 0.5 eV of the overlap. At 300 K it is still rising at one of those limits. At 300, 600 and 900 K its coefficient is under 100 μV/K in size, so the carriers' own conduction of heat would leave a poor thermoelectric.", "The remaining notes are on the crystal's structure and ground state.", "Learned potentials relaxed some other structures of this formula and put them higher, and DFT didn't calculate them, so one may still be lower.", "Spin–orbit coupling takes the ground state's density of states at the Fermi level from 0.19 to 0.25 per eV per atom."]}, "run_times": {"this_property": ["r²SCAN+SOC single point with band energies, 13 runs (14 atoms, 6×6×6 k-mesh): from 22 s (bands at 4 k-points) to 80 s (bands at 74 k-points) on 16 vCPUs (AMD EPYC), summing to 12 min.", "Gaussian-process model of a hybrid's correction to the bands, 5 runs: 2 to 3 s each on 4 vCPUs (AMD EPYC), summing to 11 s.", "HSE06+SOC single point with band energies, 9 runs (14 atoms, 3×3×3 k-mesh, bands at 6 k-points, light settings): 1.9 to 2.8 min each on 32 vCPUs (AMD EPYC), summing to 20 min.", "BoltzTraP2, band interpolation and Boltzmann transport (14 atoms, 36 bands, 585 irreducible k-points): 18 s on 4 vCPUs (AMD EPYC).", "BoltzTraP2, band interpolation and search for valleys (14 atoms, 36 bands, 585 irreducible k-points): 9 s on 4 vCPUs (AMD EPYC).", "Together these used 14 vCPU-hours."]}}